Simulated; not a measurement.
{"formula": "TaN", "space_group": "Fm-3m", "property": "a structure, formation energy and energy above competing phases from up to four learned potentials", "method": {"name": "a look by learned potentials, starting from the crystal as relaxed in r²SCAN", "program": "UPET 0.3.1; MACE 0.3.16; ASE 3.30", "run_in": "the learned potential PET-MAD", "as_run": ["Learned potentials relaxed the crystal again, with its symmetry kept, so the structure and all values here come from their relaxations and not from DFT's. They give no moments and no gap. This is PET-MAD's structure."], "in_general": "Up to four learned potentials, and not DFT, relax the crystal, its elements and its likeliest competing phases: PET-MAD 1.6 and PET-OMATPES, which learned r²SCAN, and PET-OMat and MACE-MPA-0, which learned PBE. The first that suits it gives the values. None has dispersion or tells magnetic orders apart. For nine in ten dense, nonmagnetic crystals, volume was within 1% of r²SCAN's, and energy above competing phases within 25 meV per atom. ASE relaxes each structure, and our own scripts compare their energies. A gas is taken as a solid, with a fixed correction to r²SCAN's gas in the potentials that learned that functional."}, "notes": ["potential | learned from | space group | volume (Å³ per atom) | formation energy (eV per atom) | height above the lowest mixture (meV per atom) | height above the formula's lowest other listed structure (meV per atom)", "Fixed settings of the potentials' relaxations of a crystal and its competing phases, unless a run says otherwise: BFGS moves the atoms and the cell together, in steps of up to 0.15 Å, until the forces are under 0.003 eV/Å or ten energies in a row lie within 0.04 meV per atom. It stops after 300 steps, or fewer in a cell of over 20 atoms, and has then settled only if its energy moved by under 2 meV per atom in the last fifth of those steps."], "caution": "Some of these results are doubtful; see the notes after them.", "structure": {"cell": {"a": 4.396}, "sites": [["Ta", "4a", 0, 0, 0], ["N", "4b", 0.5, 0.5, 0.5]], "relaxed_in": "r²SCAN", "starting_structure": "a calculated one from the Materials Project"}, "values": {"volume_in_a_learned_potential_at_its_own_relaxed_structure_in_Å³_per_atom": 10.61, "formation_energy_in_a_learned_potential_at_its_own_relaxed_structures_in_eV_per_atom": -0.95, "energy_above_competing_phases_in_a_learned_potential_at_its_own_relaxed_structures_in_meV_per_atom": 364}, "notes_on_the_results": {"notes": ["Learned potentials relaxed the crystal again, with its symmetry kept, so the structure and all values here come from their relaxations and not from DFT's. They give no moments and no gap. This is PET-MAD's structure.", "Relaxed TaN: space group Fm-3m, 2 atoms in the primitive cell, 10.61 Å³ per atom, 15.26 g/cm³", "{\"group\": \"Fm-3m\", \"cell\": {\"a\": 4.394}, \"sites\": [[\"Ta\", \"4a\", 0, 0, 0], [\"N\", \"4b\", 0.5, 0.5, 0.5]]}", "Neighbours: Ta has 6 N at 2.20 Å and 12 Ta at 3.11 Å [TaN₆ octahedron]. N has 6 Ta at 2.20 Å.", "PET-MAD | r²SCAN | Fm-3m | 10.61 | −0.950 | 301 | 364", "PET-OMATPES | r²SCAN | Fm-3m | 10.68 | −0.928 | 300 | 404", "PET-OMat | PBE | Fm-3m | 10.78 | −0.829 | 249 | 308", "MACE-MPA-0 | PBE | Fm-3m | 11.00 | −0.847 | 240 | 194", "Each potential's energies are on its own scale. It relaxed the elements too, and the listed phases that were likeliest to compete: 2 compounds of other formulas and 2 other structures of this formula. In PET-MAD the energy above these competing phases is 364 meV per atom, which is the height above the lowest other listed structure.", "In each potential, the lowest mixture is 79% Ta₅N₆ (from the Materials Project, space group P6_3/mcm) and 21% Ta₂N (from the Materials Project, space group P-31m), by atoms. In PET-MAD, PET-OMat and MACE-MPA-0, the formula's lowest other listed structure is TaN (from the Materials Project, space group P-6m2). In PET-OMATPES, it is TaN (from the Materials Project, space group P-62m).", "The two that learned PBE differ by over 40 meV per atom in a height, although their atoms are arranged alike, so at least one of them is far off here.", "Relaxing the crystal took 2 steps in PET-MAD, 2 steps in PET-OMATPES (from PET-MAD's result), 3 steps in PET-OMat and 3 steps in MACE-MPA-0."]}, "run_times": {"this_calculation": ["The learned potentials MACE-MPA-0, PET-MAD, PET-OMat and PET-OMATPES, relaxation in each, 8 runs: from 10 s (2 atoms) to 21 s (22 atoms) on 4 vCPUs, summing to 2.2 min."]}}